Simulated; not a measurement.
{"formula": "Hf2(CN2)N2", "space_group": "P-3m1", "property": "vacancy", "of": {"defect": "N vacancy", "site": ["N", "2c", 0, 0, 0.1524], "charge": 0}, "method": {"name": "r²SCAN supercell, relaxed in a fixed cell", "program": "dft", "known_error": "In 25 pure metals the vacancy's energy was 0.3 eV from the measured one on average and up to 1.1 eV off, and five vacancies other than O's in compounds with a gap were 0.2 to 1.1 eV too low; no alloy or metallic compound was checked, and of magnetic compounds only two oxides, whose O vacancies were 0.3 and 0.9 eV too high."}, "notes": ["It is in a supercell of 63 atoms that repeats every 10.1 Å.", "In the compound the chemical potential of N is at most its element's, and wherever it is lower, the vacancy costs less by as much.", "This functional tends to spread electrons that may really be localised, with a distortion and a deep level, and no starting structure was made to localise a single one.", "Only the neutral defect was calculated, though in a crystal with a gap a charged one may cost less.", "An element's sites are numbered in the order in which the structure lists them.", "The values leave out spin–orbit coupling.", "The remaining notes are on the crystal's structure and ground state.", "The gap in r²SCAN is typically 20 to 30% too narrow, by our tests."], "caution": "Some of these results are doubtful; see the notes after them.", "values": {"formation_energy_with_its_atom_put_in_its_element_eV": 3.55, "the_same_with_no_atom_moved_eV": 4.21, "element_as": "N₂ molecules", "change_of_net_moment_muB": null}, "structure": {"cell": {"a": 3.515, "c": 8.04}, "sites": [["Hf", "2d", "1/3", "2/3", 0.3358], ["C", "1a", 0, 0, 0], ["N", "2c", 0, 0, 0.1524], ["N", "2d", "1/3", "2/3", 0.6057]], "relaxed_in": "r²SCAN", "starting_structure": "a calculated one, made by putting other elements into a structure from the Materials Project or the Crystallography Open Database and relaxing it with the learned potential PET-OMat"}, "ground_state": {"method": "r²SCAN", "program": "dft", "energy_above_hull_meV_per_atom": 0, "magnetic_order": "none"}, "notes_on_the_results": {"notes": ["Of the sites that DFT relaxed, the cheapest is N1. The energy with no atom moved is rough, since it adds the gain by relaxing as found on the relaxation's coarser k-points.", "Relaxing moves the nearest atom, C, by 0.42 Å inwards. The distances that shorten by 0.4 Å or more, to under 3.6 Å, are 3 C–N from 3.76 to 3.36 Å.", "It has no moment in this cell, where both spins share an odd number of electrons equally, though a lone vacancy would have at least one unpaired. The crystal's gap in r²SCAN is 2.80 eV, and the vacancy leaves 1.0 electrons in the conduction band or near it. Electrons or holes crowd the band of so small a cell, and an estimate of that, 0.05 eV, has been taken off the energy. Even so, the vacancy's energy can lie 0.5 eV from a lone one's.", "The final run's finer k-points raised the vacancy's energy by 0.11 eV, which is included. A learned potential (PET-OMat) gave DFT its first guesses, and found no other low minimum by pushing the atoms around this vacancy. From the undistorted crystal, DFT reached the same energy. Also relaxed: N2, 0.56 eV higher (its largest move is N's 0.18 Å and its highest filled level lies about 2.7 eV above the valence band)."]}, "run_times": {"this_property": ["The learned potential PET-OMat, relaxations of a supercell with a vacancy (62 atoms, 2 defect positions): 77 s on 16 vCPUs (Intel Xeon).", "r²SCAN relaxation in a fixed cell, 4 runs (9 k-points): from 19 s (63 atoms, 6 steps) to 30 s (62 atoms, 9 steps) on 16 vCPUs (AMD EPYC), summing to 99 s.", "r²SCAN single point, 7 runs (62 atoms): from 19 s to 29 s (both of those: 9 k-points, spin-polarised) on 16 vCPUs (AMD EPYC), summing to 2.7 min.", "r²SCAN single point, 4 runs: from 5 s (7 atoms, 243 k-points) to 37 s (62 atoms, 9 k-points) on 4 vCPUs (AMD EPYC), summing to 79 s.", "Together these used 96 vCPU-minutes.", "Its runs, timed or not, include those on the perfect crystal, but not any shared ones behind its element's energy."]}}